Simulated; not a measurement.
{"formula": "La2IrAg", "space_group": "P2_1/m", "property": "Mössbauer parameters", "of": {"nucleus": "193Ir"}, "method": {"name": "r²SCAN", "program": "dft", "known_error": "These runs use's own PAW data, which differ from the ground state's."}, "notes": ["Spin–orbit coupling is left out, which can move the gradients at and beside Ir. In our tests it moved some heavy elements' by next to nothing, and Bi's in Bi₂Se₃ by over half."], "caution": "The crystal's structure or ground state is in some doubt; see the notes after the results.", "structure": {"cell": {"a": 6.168, "b": 4.476, "c": 8.37, "beta": 111.3}, "sites": [["La", "2e", 0.2174, 0.25, 0.1577], ["La", "2e", 0.2463, 0.25, 0.726], ["Ir", "2e", 0.6978, 0.25, 0.0427], ["Ag", "2e", 0.6538, 0.25, 0.5355]], "relaxed_in": "r²SCAN", "starting_structure": "a guess, made by putting other elements into another crystal's structure, and relaxing or resizing it with learned potentials"}, "values": {"sites": {"Ir": {"isomer_shift_mm_per_s": 2.79, "quadrupole_splitting_mm_per_s": -2.67, "Vzz_1e21_V_per_m2": -15.9, "asymmetry": 0.75, "Vzz_axis": "towards a neighbouring La"}}}, "ground_state": {"method": "r²SCAN", "program": "dft", "energy_above_hull_meV_per_atom": 0, "magnetic_order": "none"}, "notes_on_the_results": {"notes": ["The parameters are for atoms at rest. Velocities are for the γ ray of 73 keV. The splitting has the sign of eQVzz, for the ground level's tabulated quadrupole moment Q of +751 mb (Stone, IAEA, INDC(NDS)-0833, 2021).", "By Löwdin's projections in the DFT code, Ir's d orbitals hold 8.07 electrons, and dxy + dx²−y² − (dxz + dyz)/2 − dz² is 0.00, with z along the axis of Vzz. These counts move charge from anions to cations, so they compare only between sites with like neighbours, and to about 0.03 electron. A positive imbalance makes Vzz more positive, but uneven p orbitals, which aren't counted, often outweigh it.", "The isomer shift is against Ir metal, from the density at the nucleus by a straight line that is fitted to the measured shifts of 7 sites. So few sites make the known error itself unsure, and five of them are complex ions, which we calculated in salts of our own choice.", "The remaining notes are on the crystal's structure and ground state.", "Learned potentials relaxed some other structures of this formula and put them higher, and DFT didn't calculate them, so one may still be lower."]}, "run_times": {"this_property": ["r²SCAN single point with electric field gradients (8 atoms, 1,820 k-points): 98 s on 16 vCPUs (Intel Xeon).", "r²SCAN single point with electric field gradients on a coarser k-mesh as a check (8 atoms, 880 k-points): 67 s on 4 vCPUs (Intel Xeon).", "r²SCAN single point (8 atoms, 420 k-points): 20 s on 16 vCPUs (AMD EPYC).", "Together these used 36 vCPU-minutes."]}}